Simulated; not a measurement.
{"formula": "Ba2Ni5Ga4", "space_group": "Fmmm", "property": "electric field gradients and quadrupole couplings", "method": {"name": "r²SCAN", "program": "our DFT code", "known_error": "In our tests on 74 crystals, none a known magnet or with a U, 83 quadrupole couplings lay typically 10% from the measured ones, but small ones can be far off, and in four salts with nearly degenerate d orbitals Fe's Mössbauer splittings were mostly 1.6 to 3 times too large."}, "notes": ["The gradients are for atoms at rest. Vzz is the tensor's principal value of largest size. A coupling is the size of eQVzz/h, for the isotope's tabulated quadrupole moment Q (Stone, IAEA, INDC(NDS)-0833, 2021). A site's number counts its element's sites in the structure's order.", "The gradients are those of the magnetic state, whose order, uneven filling of the orbitals or slight distortion can give a site a gradient or an asymmetry that the structure's symmetry forbids. Where it makes a site's atoms differ, the largest is given. An NQR line leaves out the hyperfine field of that order, which would split it."], "caution": "Some of these results are doubtful; see the notes after them.", "values": {"sites": {"Ba": {"Vzz_1e21_V_per_m2": -11.4, "asymmetry": 0.98, "isotope": "137Ba", "quadrupole_coupling_size_MHz": 65.2, "highest_NQR_line_MHz": 37.4}, "Ni1": {"Vzz_1e21_V_per_m2": -2.43, "asymmetry": 0.13, "isotope": "61Ni", "quadrupole_coupling_size_MHz": 9.52, "highest_NQR_line_MHz": 4.77}, "Ni2": {"Vzz_1e21_V_per_m2": 0.76, "asymmetry": 0.71, "isotope": "61Ni", "quadrupole_coupling_size_MHz": 2.99, "highest_NQR_line_MHz": 1.62}, "Ni3": {"Vzz_1e21_V_per_m2": 0.9, "asymmetry": 0.16, "isotope": "61Ni", "quadrupole_coupling_size_MHz": 3.54, "highest_NQR_line_MHz": 1.78}, "Ga": {"Vzz_1e21_V_per_m2": -6.97, "asymmetry": 0.33, "Vzz_axis": "at 36° to its shortest bond (to Ni)", "isotope": "69Ga", "quadrupole_coupling_size_MHz": 28.8, "highest_NQR_line_MHz": 14.7}}}, "structure": {"cell": {"a": 5.558, "b": 10.243, "c": 14.145}, "sites": [["Ba", "8i", 0, 0, 0.3623], ["Ni", "4a", 0, 0, 0], ["Ni", "8e", 0.25, 0.25, 0], ["Ni", "8f", 0.25, 0.25, 0.25], ["Ga", "16m", 0, 0.1681, 0.1249]], "relaxed_in": "r²SCAN", "starting_structure": "a guess, made by putting other elements into a known structure and scaling its cell"}, "ground_state": {"method": "r²SCAN", "program": "our DFT code", "energy_above_hull_meV_per_atom": 75, "magnetic_order": "ferromagnetic", "kind_of_order_is_decided_in_this_method": false}, "notes_on_the_results": {"notes": ["By Löwdin's projections, Ga's p orbital along the axis of Vzz holds 0.89 electrons, and the two across it 0.75 each on average. These counts move charge from anions to cations, so they compare only between sites with like neighbours, and to about 0.03 electron. In our tests an imbalance of under 0.2 electron followed the gradient poorly.", "The gradient at Ni1, Ni2 and Ni3 is less sure than the known error says. In our repeats of gradients over 0.3 × 10²¹ V/m² that passed our other checks, our DFT code's and VASP's sizes differed by over a quarter at 17 of 48 sites of Ni and 12 of 44 of Ir, against 4% of all others.", "At Ba, Ni1, Ni2 and Ni3, a coarser mesh of k-points may change the gradient by up to a quarter, or by 0.04 × 10²¹ V/m² where it is small.", "Where the asymmetry is near 1, Vzz's sign and axis say little.", "The remaining notes are on the crystal's structure and ground state.", "The magnetic order is undecided, since the lowest states are too close to rank with confidence. DFT often gives a metal weak moments that the real one lacks, so this one's may not be real."]}, "run_times": {"this_property": ["Our DFT code, r²SCAN single point with electric field gradients, 2 runs (11 atoms, spin-polarised): 69 s (480 k-points) and 2.4 min (1,152 k-points) on 16 vCPUs (Intel Xeon).", "Our DFT code, r²SCAN single point (11 atoms, 480 k-points, spin-polarised): 90 s on 16 vCPUs (Intel Xeon).", "Together these used 81 vCPU-minutes."]}}